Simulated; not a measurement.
{"formula": "NiRh3", "space_group": "P4/mmm", "property": "optical response and colour of a metal", "method": {"name": "r²SCAN", "program": "dft", "known_error": "In our tests on 21 metals, its reflectance near 633 nm missed the measured one by 4 percentage points in the median, but by 19 to 28 in copper, TiN and AuAl₂, and in an earlier test by 38 in VN."}, "notes": ["The spectrum is that of independent particles, without local fields or spin–orbit coupling. The free electrons' damping isn't calculated, but taken as 0.1 eV. The transitions between bands are smeared by 0.1 eV, and their lifetimes, which would smooth peaks and dips, are left out.", "A reflectance is a flat surface's at normal incidence, and the colour is that of its mirror reflection in daylight. They and ε are means over polarisations. The film is free-standing and has that mean ε, and the sunlight is AM1.5G. The sphere is far smaller than the wavelength, and a value for a range is a mean over photon energy. The dip is the lowest clear local minimum from 390 to 750 nm, and its place is only rough.", "These are the figures of the magnetic order that is given, and can change much with that order. The plasma energy and colour can be far off if the moments are false.", "The lowest plasmon is taken as the first energy at which ε₁ rises through zero with an ε₂ under 2, or under 5 if that zero is sharp. The strongest peak of energy loss can lie far higher. Over 8 eV ε₁ often grazes zero, so the plasmon can be many eV wide, and another zero could have counted. Its energy hasn't been tested against measurement."], "caution": "The crystal's structure or ground state is in some doubt; see the notes after the results.", "values": {"unscreened_plasma_energy_of_free_electrons_eV": 6.38, "least_unscreened_plasma_energy_over_polarisations_eV": 5.07, "polarisation_of_plasmon_and_onset": "across c", "lowest_plasmon_eV": 8.81, "interband_onset_eV": null, "reflectance_percent": {"450 nm": 76, "550 nm": 79, "633 nm": 80, "650 nm": 80}, "permittivity_at_633_nm": {"ε1": -31, "ε2": 31}, "dip_in_reflectance": {"wavelength_nm": 400, "reflectance_percent": 73}, "interband_ε2": {"0.5 eV": 233, "0.75 eV": 123, "1 eV": 75, "1.25 eV": 56, "1.5 eV": 44, "2 eV": 29, "3 eV": 15, "5 eV": 4.1}, "plasmonic_quality_−ε1/ε2_at_633_nm": 1.0, "colour_CIELAB": {"L*": 91, "a*": 0, "b*": 2, "C*": 2}, "sunlight_absorbed_by_an_opaque_piece_percent": 19, "daylight_through_a_10_nm_film_percent": 11, "width_of_hyperbolic_range_eV": 0.0, "absorption_of_a_small_sphere_in_water_um2_per_um3": {"400 to 700 nm": 7.5, "700 to 1350 nm": 1.6}, "mean_interband_ε2_from_800_to_2500_nm": 93}, "structure": {"cell": {"a": 2.667, "c": 7.346}, "sites": [["Ni", "1a", 0, 0, 0], ["Rh", "1b", 0, 0, 0.5], ["Rh", "2h", 0.5, 0.5, 0.2417]], "relaxed_in": "r²SCAN", "starting_structure": "a calculated one from the Alexandria database"}, "ground_state": {"method": "r²SCAN", "program": "dft", "energy_above_hull_meV_per_atom": 32, "magnetic_order": "antiferromagnetic", "kind_of_order_is_decided_in_this_method": false}, "notes_on_the_results": {"notes": ["The free electrons' plasma energy is 6.38 eV (6.9 across c and 5.1 along c). The plasmon is given for light polarised across c, where the crystal conducts best. With the transitions between bands, the lowest plasmon lies at 8.81 eV, where that polarisation's ε₁ rises through zero and ε₂, with the free electrons' part, is 1.5.", "For light polarised across c, the ε₂ of the transitions between bands is already over 1 at 0.3 eV, the lowest energy that is looked at, so no onset is given. A clear window, in which it stays under 1 just above the plasmon, is looked for only where the plasmon lies under 5 eV.", "The absorption of a small sphere of it in water has no strong, clear peak between 0.5 and 5 eV, but rises to 104 μm² per μm³ by 5 eV. The sphere's plasmon needs ε₁ near −3.5 and a small ε₂.", "The remaining notes are on the crystal's structure and ground state.", "Another structure of this formula, one built by analogy with a form of NiIr₃, in space group I4/mmm, lies 16 meV per atom below the crystal.", "The magnetic order is undecided, since the lowest states are too close to rank with confidence. DFT often gives a metal weak moments that the real one lacks, so this one's may not be real."]}, "run_times": {"this_property": ["r²SCAN single point with independent-particle optics (8 atoms, 1,944 k-points, 972-point k-mesh for the optics, 147 bands, k·p interpolation between the k-points, spin-polarised): 1.9 min on 16 vCPUs (Intel Xeon)."]}}